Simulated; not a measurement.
{"formula": "BaSnB12", "space_group": "Fm-3m", "property": "refractive index and optical absorption", "method": {"name": "r²SCAN by independent particles, moved to HSE06's gap, without excitons, local fields, phonons or spin–orbit coupling", "program": "dft", "known_error": "In our tests on 54 crystals with direct gaps over 1.2 eV, it missed the refractive index measured below the gap by 3% on average, while Abbe numbers were about a quarter too high, and absorption near the edge was often only half the measured."}, "caution": "Some of these results are doubtful; see the notes after them.", "structure": {"cell": {"a": 8.462}, "sites": [["Ba", "4a", 0, 0, 0], ["Sn", "4b", 0.5, 0.5, 0.5], ["B", "48g", 0.1021, 0.25, 0.25]], "relaxed_in": "r²SCAN", "starting_structure": "a calculated one from the Alexandria database"}, "values": {"refractive_index_at_long_wavelengths": 3.16, "electronic_permittivity": 9.96, "refractive_index_at_589_nm": 3.53, "abbe_number": null, "onset_of_direct_absorption_at_1_per_μm_eV": 2.55, "onset_above_band_gap_eV": 1.69, "onset_of_direct_absorption_at_10_per_μm_eV": 3.03, "direct_absorption_at_589_nm_per_μm": 0.026, "efficiency_of_an_ideal_solar_cell_0.5_μm_thick_by_direct_absorption_percent": 3.0}, "ground_state": {"method": "r²SCAN", "program": "dft", "energy_above_hull_meV_per_atom": 103, "magnetic_order": "none"}, "notes_on_the_results": {"notes": ["Every transition is moved up by 0.35 eV, which makes the least direct gap 0.85 eV, as in HSE06. That is also its band gap.", "The transition across r²SCAN's least direct gap, at X, is forbidden or nearly so: its Kane energy 2|p|²/m is under 0.01 eV. The first transition at that point whose mean Kane energy is 1 eV or more lies 2.48 eV higher.", "Direct absorption that is under 1 per μm, but can still matter in a thick piece, begins at the least direct gap of 0.85 eV.", "Up to 8 eV, the mean ε₂, smoothed by 0.1 eV, has peaks of 20 at 3.8 eV, 17 at 4.8 eV and 7.6 at 7.2 eV.", "Light of 589 nm lies above the direct gap, so the index there is the real part of a complex one, which we haven't tested and which can change fast with the wavelength. The index rises by 0.4023 from 656 to 486 nm, for an Abbe number of 6.3, which doesn't count, since the crystal absorbs at or near those wavelengths.", "Sunlight (AM1.5G) offers 52.2 mA/cm² above the band gap of 0.85 eV, of which a film 500 nm thick on a mirror, with no reflection at its front, absorbs 6.4. With only the radiative loss of a perfect absorber with that gap, a film's efficiency would be 3.0%.", "The onsets share the error of HSE06's gap. In our tests on 27 semiconductors to which it gave under 1 eV, HSE06 missed the measured gap by 0.2 eV on average.", "The remaining notes are on the crystal's structure and ground state.", "At its size, the gap in r²SCAN is typically 20 to 40% too narrow, by our tests, and can be under half the real one."]}, "run_times": {"this_property": ["HSE06 single point with band energies (14 atoms, 5×5×5 k-mesh, bands at 1 k-point): 12 s on 16 vCPUs (AMD EPYC).", "r²SCAN single point with independent-particle optics (14 atoms, 6×6×6 k-mesh, 72 bands, k·p interpolation between the k-points): 17 s on 4 vCPUs (AMD EPYC).", "r²SCAN single point with independent-particle optics (14 atoms, 6×6×6 k-mesh, 1 k-point for the optics, 23 empty bands): 4 s on 4 vCPUs (AMD EPYC).", "Together these used 4.6 vCPU-minutes."]}}